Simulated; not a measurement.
{"formula": "Ag3PO4", "space_group": "P-43n", "property": "relaxed structure and ground state", "method": {"name": "revPBE+D3", "program": "dft", "in_general": "The crystal is relaxed with density functional theory in a plane-wave PAW code, using revPBE+D3, with spin. That is revPBE, a GGA functional, with the D3(BJ) correction for dispersion forces. DFT starts from a learned potential's guess (PET-MAD or PET-OMat) where that lies near the starting structure, and from the starting structure too where the guess goes far. A few collinear magnetic orders are tried wherever a moment survives, and the relaxation keeps the starting symmetry unless such an order lowers it. All this is at 0 K, for perfectly ordered crystals, without zero-point energy, spin–orbit coupling or a Hubbard U."}, "structure": {"cell": {"a": 6.038}, "sites": [["Ag", "6c", 0.25, 0.5, 0], ["P", "2a", 0, 0, 0], ["O", "8e", 0.1497, 0.1497, 0.1497]], "relaxed_in": "revPBE+D3", "starting_structure": "a measured one from the Crystallography Open Database", "before_relaxation": {"space_group": "P-43n", "cell": {"a": 6.026}, "sites": [["Ag", "6c", 0.25, 0.5, 0], ["P", "2a", 0, 0, 0], ["O", "8e", 0.1486, 0.1486, 0.1486]]}}, "values": {"volume_Å3_per_atom": 13.76, "density_g_per_cm3": 6.31, "formation_energy_eV_per_atom": -0.959, "band_gap_eV": 0.24, "least_direct_gap_eV": 0.36, "magnetic_order": "none"}, "measured": ["Measured at an unlisted temperature: a = 6.026 Å (Masse et al., Zeitschrift für Kristallographie 144, 76, 1976; COD 1007043). The relaxed volume is 0.6% larger. In the measured cell, the relaxed fractional coordinates put every atom within 0.02 Å of its measured place."], "notes_on_the_results": {"notes": ["Relaxed Ag₃PO₄: space group P-43n, 16 atoms in the primitive cell, 13.76 Å³ per atom, 6.31 g/cm³", "Neighbours: Ag has 4 O at 2.38 Å and 2 Ag at 3.02 Å [AgO₄, with angles of 94 and 150°]. P has 4 O at 1.57 Å. O has 1 P at 1.57 Å and 3 Ag at 2.38 Å.", "Formation energy: −0.959 eV per atom, from fcc Ag (space group Fm-3m), black P (space group Cmce; measured enthalpies usually start from red P or else from white P, which lies higher) and O₂ molecules.", "Magnetism: no moments. No lower state came from starting with parallel or opposed spins.", "Band gap (revPBE+D3): 0.24 eV, indirect, from M to Γ. The least direct gap is 0.36 eV, at Γ."]}, "run_times": {"this_calculation": ["revPBE+D3 single point, 5 runs (16 atoms): from 8 s (54 k-points, light settings) to 16 s (256 k-points) on 4 vCPUs (Intel Xeon), summing to 62 s.", "revPBE+D3 relaxation (16 atoms, 5×5×5 k-mesh, 5 steps): 20 s on 4 vCPUs (Intel Xeon).", "revPBE+D3 single point with band energies, 3 runs (16 atoms, 5×5×5 k-mesh): from 10 s (bands at 6 k-points) to 21 s (bands at 36 k-points) on 4 vCPUs (Intel Xeon), summing to 52 s.", "s-dftd3, D3 dispersion energies at several volumes (16 atoms): 1 s on 4 vCPUs (AMD EPYC).", "Together these used 9.0 vCPU-minutes."]}}